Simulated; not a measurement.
{"formula": "Ca2ScWO6", "space_group": "P2_1/c", "property": "phonon spectrum", "method": {"name": "harmonic phonons by finite displacements in r²SCAN+U", "program": "The DFT code for the forces and phonopy 4.13 for the interpolation, with our own scripts for the force constants and sums", "known_error": "In our tests of r²SCAN on magnetic insulators, mostly with a U, the highest optical frequency at Γ, without any longitudinal shift, was typically 1% from the measured one and at worst 35% (17 crystals), and the entropy, which lacks the spins' part, up to 22% too low (4)."}, "notes": ["The force constants are from frozen waves at 8 distinct wavevectors, on a superlattice that is at least 10 Å across.", "The LO–TO splitting is from Born charges and ε∞ found by perturbation theory with PBEsol+U, on the crystal as relaxed in PBEsol+U, with a U of 6.2 eV on W, so the longitudinal modes and the highest frequency are less sure than the rest.", "The sums over the modes are given whether or not the crystal survives to each temperature, and leave out anharmonicity, thermal expansion and the spins' part.", "An instability between the calculated wavevectors could be missed, as could a weak one to a uniform strain.", "The Debye temperature is that of a Debye spectrum with the same mean frequency, and can lie far from the usual one, which rests on the sound waves.", "The dispersion's lines are in the reciprocal axes of the conventional cell, and run from Γ up to the wave that doubles the primitive cell. A point with * is interpolated, which is least sure for the lowest branches, and can make a real mode imaginary. At ζ = 0 the longitudinal modes have their shift for that direction.", "Wavevectors q are in the reciprocal axes of the conventional cell.", "The values leave out spin–orbit coupling.", "The remaining notes are on the crystal's structure and ground state.", "The gap in r²SCAN+U may be too narrow, but a U on Mo or W can also open a gap in a crystal that is really a metal.", "The magnetic orders were compared without spin–orbit coupling, which is strong on W, and can change which is lowest.", "r²SCAN+U can choose the wrong magnetic order, or give one to a crystal that really has none.", "A U can give moments to a compound with one d electron that really has none, as it does the metal SrVO₃, and VO₂, whose ions really pair."], "caution": "The crystal's structure or ground state is in some doubt; see the notes after the results.", "structure": {"cell": {"a": 5.461, "b": 5.633, "c": 9.631, "beta": 125.2}, "sites": [["Ca", "4e", 0.2435, 0.0533, 0.752], ["Sc", "2a", 0, 0, 0], ["W", "2d", 0.5, 0, 0.5], ["O", "4e", 0.1674, 0.1874, 0.4554], ["O", "4e", 0.2552, 0.7044, 0.4486], ["O", "4e", 0.3504, 0.0324, 0.2556]], "relaxed_in": "r²SCAN+U (U = 3 eV on W)", "starting_structure": "a calculated one from the Alexandria database"}, "values": {"has_imaginary_modes": false, "highest_frequency_cm-1": 806, "optical_frequencies_at_gamma_cm-1": [102, 107, 140, 142, 145, 148, 157, 169, 172, 174, 178, 182, 192, 207, 211, 225, 225, 234, 236, 239, 251, 262, 269, 271, 282, 287, 287, 304, 306, 316, 316, 328, 340, 345, 345, 353, 368, 380, 413, 423, 424, 425, 426, 452, 471, 525, 532, 537, 542, 552, 575, 575, 577, 602, 717, 784, 806], "frequencies_at_zone_boundary_cm-1": {"q = (0, 0, 1/2)": [73, 73, 76, 76, 127, 127, 130, 130, 156, 156, 171, 171, 181, 181, 201, 201, 208, 208, 219, 219, 234, 234, 247, 247, 265, 265, 269, 269, 297, 297, 310, 310, 322, 322, 336, 336, 359, 359, 362, 362, 415, 415, 418, 418, 440, 440, 463, 463, 531, 531, 546, 546, 574, 574, 590, 590, 721, 721, 797, 797], "q = (1/2, 1/2, 1/2)": [85, 85, 99, 99, 131, 131, 135, 135, 144, 144, 156, 156, 159, 159, 190, 190, 200, 200, 229, 229, 238, 238, 242, 242, 247, 247, 283, 283, 307, 307, 314, 314, 326, 326, 344, 344, 364, 364, 386, 386, 402, 402, 423, 423, 441, 441, 471, 471, 532, 532, 538, 538, 580, 580, 587, 587, 724, 724, 789, 789], "q = (1/2, 0, 0)": [93, 99, 109, 115, 117, 120, 124, 136, 136, 141, 156, 167, 176, 180, 184, 201, 202, 205, 225, 225, 231, 239, 246, 260, 263, 276, 281, 286, 298, 305, 315, 322, 328, 330, 341, 343, 350, 361, 364, 372, 380, 394, 397, 410, 461, 466, 469, 471, 540, 543, 549, 553, 558, 564, 599, 599, 746, 748, 791, 794], "q = (1/2, 0, 1/2)": [97, 97, 102, 102, 122, 122, 138, 138, 141, 141, 153, 153, 184, 184, 197, 197, 202, 202, 217, 217, 238, 238, 250, 250, 262, 262, 286, 286, 310, 310, 313, 313, 323, 323, 338, 338, 350, 350, 376, 376, 388, 388, 409, 409, 453, 453, 483, 483, 534, 534, 548, 548, 564, 564, 596, 596, 746, 746, 791, 791], "q = (0, 1/2, 1/2)": [97, 97, 112, 112, 113, 113, 131, 131, 134, 134, 162, 162, 198, 198, 198, 198, 207, 207, 222, 222, 226, 226, 261, 261, 271, 271, 284, 284, 304, 304, 319, 319, 334, 334, 338, 338, 365, 365, 370, 370, 392, 392, 400, 400, 452, 452, 468, 468, 539, 539, 557, 557, 565, 565, 604, 604, 746, 746, 786, 786], "q = (0, 1/2, 0)": [98, 98, 101, 101, 113, 113, 136, 136, 158, 158, 168, 168, 173, 173, 187, 187, 199, 199, 221, 221, 233, 233, 254, 254, 264, 264, 287, 287, 298, 298, 328, 328, 335, 335, 336, 336, 362, 362, 386, 386, 389, 389, 402, 402, 451, 451, 472, 472, 533, 533, 553, 553, 567, 567, 598, 598, 744, 744, 784, 784], "q = (1/2, 1/2, 0)": [105, 105, 107, 107, 117, 117, 136, 136, 140, 140, 151, 151, 166, 166, 177, 177, 202, 202, 222, 222, 234, 234, 243, 243, 281, 281, 283, 283, 294, 294, 319, 319, 340, 340, 352, 352, 373, 373, 382, 382, 390, 390, 398, 398, 457, 457, 471, 471, 531, 531, 559, 559, 570, 570, 588, 588, 729, 729, 791, 791]}, "dispersion_cm-1": {"(ζ, 0, 0)": {"ζ = 0": [0, 0, 0, 102, 108, 140, 142, 146, 148, 169, 171, 172, 174, 178, 182, 195, 207, 211, 225, 225, 234, 239, 251, 257, 269, 271, 273, 287, 287, 291, 304, 315, 316, 328, 329, 340, 345, 346, 353, 380, 413, 422, 423, 425, 426, 452, 466, 471, 532, 533, 537, 545, 552, 575, 577, 602, 717, 739, 784, 806], "ζ = 1/4*": [68, 72, 98, 110, 115, 128, 133, 145, 149, 154, 160, 161, 171, 179, 188, 190, 198, 208, 218, 222, 232, 247, 248, 256, 268, 276, 278, 289, 293, 299, 314, 321, 322, 328, 335, 338, 342, 351, 360, 374, 394, 404, 411, 417, 439, 467, 470, 475, 534, 536, 539, 543, 561, 568, 590, 601, 733, 742, 786, 802], "ζ = 1/2": [93, 99, 109, 115, 117, 120, 124, 136, 136, 141, 156, 167, 176, 180, 184, 201, 202, 205, 225, 225, 231, 239, 246, 260, 263, 276, 281, 286, 298, 305, 315, 322, 328, 330, 341, 343, 350, 361, 364, 372, 380, 394, 397, 410, 461, 466, 469, 471, 540, 543, 549, 553, 558, 564, 599, 599, 746, 748, 791, 794]}, "(0, ζ, 0)": {"ζ = 0": [0, 0, 0, 105, 107, 140, 142, 145, 151, 157, 169, 172, 174, 178, 182, 192, 207, 214, 225, 225, 236, 239, 249, 251, 262, 269, 272, 282, 287, 292, 306, 315, 316, 326, 340, 345, 345, 351, 368, 380, 413, 414, 424, 425, 426, 444, 452, 477, 525, 533, 542, 552, 567, 575, 577, 602, 717, 726, 784, 806], "ζ = 1/4*": [53, 61, 95, 109, 114, 124, 138, 144, 150, 151, 157, 173, 176, 178, 185, 197, 198, 208, 211, 229, 238, 240, 247, 252, 259, 270, 280, 288, 297, 299, 318, 318, 321, 323, 343, 345, 349, 356, 368, 387, 402, 403, 407, 421, 433, 450, 466, 475, 532, 535, 547, 551, 565, 569, 582, 607, 727, 734, 782, 801], "ζ = 1/2": [98, 98, 101, 101, 113, 113, 136, 136, 158, 158, 168, 168, 173, 173, 187, 187, 199, 199, 221, 221, 233, 233, 254, 254, 264, 264, 287, 287, 298, 298, 328, 328, 335, 335, 336, 336, 362, 362, 386, 386, 389, 389, 402, 402, 451, 451, 472, 472, 533, 533, 553, 553, 567, 567, 598, 598, 744, 744, 784, 784]}, "(0, 0, ζ)": {"ζ = 0": [0, 0, 0, 102, 110, 140, 142, 148, 153, 169, 172, 174, 176, 178, 182, 192, 207, 211, 225, 225, 234, 236, 239, 251, 269, 271, 278, 287, 287, 291, 304, 312, 316, 328, 330, 340, 345, 353, 363, 374, 413, 423, 423, 425, 426, 440, 452, 471, 529, 532, 537, 552, 573, 575, 577, 602, 717, 717, 784, 806], "ζ = 1/4*": [38, 40, 74, 97, 101, 134, 137, 146, 150, 162, 168, 177, 180, 187, 189, 196, 202, 214, 217, 229, 232, 233, 244, 250, 264, 269, 271, 278, 293, 299, 300, 315, 322, 326, 328, 342, 351, 357, 359, 369, 413, 420, 420, 422, 431, 448, 449, 471, 529, 534, 538, 550, 573, 574, 581, 599, 718, 719, 788, 804], "ζ = 1/2": [73, 73, 76, 76, 127, 127, 130, 130, 156, 156, 171, 171, 181, 181, 201, 201, 208, 208, 219, 219, 234, 234, 247, 247, 265, 265, 269, 269, 297, 297, 310, 310, 322, 322, 336, 336, 359, 359, 362, 362, 415, 415, 418, 418, 440, 440, 463, 463, 531, 531, 546, 546, 574, 574, 590, 590, 721, 721, 797, 797]}}, "density_of_states": {"bin_width_cm-1": 50, "percent_of_modes": [0, 4, 12, 12, 10, 10, 12, 9, 5, 5, 5, 7, 1, 0, 3, 3, 0]}, "mean_frequency_cm-1": 336, "mean_frequency_by_element_cm-1": {"Ca": 205, "Sc": 295, "W": 187, "O": 412}, "debye_temperature_of_the_mean_frequency_K": 646, "widest_gap_cm-1": 110, "branch_groups": [{"branches": 48, "range_cm-1": [0, 484], "kinetic_energy_percent": {"O": 51, "Ca": 25, "Sc": 12, "W": 12}}, {"branches": 8, "range_cm-1": [525, 607], "kinetic_energy_percent": {"O": 97}}, {"branches": 2, "range_cm-1": [717, 750], "kinetic_energy_percent": {"O": 94}}, {"branches": 2, "range_cm-1": [780, 806], "kinetic_energy_percent": {"O": 98}}], "zero_point_energy_meV_per_atom": 62.6, "vibrational_free_energy_meV_per_atom": {"50 K": 62, "100 K": 61, "200 K": 52, "298 K": 36, "600 K": -52, "1000 K": -225}, "vibrational_entropy_J_per_K_mol_atoms": {"50 K": 0.9, "100 K": 4.4, "200 K": 12.6, "298 K": 19.8, "600 K": 35.0, "1000 K": 47.2}, "isochoric_heat_capacity_J_per_K_mol_atoms": {"50 K": 2.5, "100 K": 8.1, "200 K": 15.9, "298 K": 19.7, "600 K": 23.3, "1000 K": 24.3}, "isochoric_specific_heat_at_298_K_J_per_g_K": 0.486, "mean_on_site_force_constant_N_per_m": {"Ca": 118, "Sc": 262, "W": 551, "O": 191}, "rms_displacement_along_one_axis_at_298_K_Å": {"Ca": 0.085, "Sc": 0.062, "W": 0.053, "O": 0.083}, "rms_displacement_along_one_axis_at_0_K_Å": {"Ca": 0.049, "Sc": 0.039, "W": 0.026, "O": 0.057}, "rms_displacement_by_axis_at_298_K_Å": {"Ca": {"a": 0.083, "b": 0.082, "c": 0.086}, "Sc": {"a": 0.062, "b": 0.064, "c": 0.061}, "W": {"a": 0.053, "b": 0.053, "c": 0.052}, "O": {"a": 0.081, "b": 0.083, "c": 0.083}}}, "ground_state": {"method": "r²SCAN+U", "program": "dft", "energy_above_hull_meV_per_atom": 18, "magnetic_order": "ferromagnetic", "kind_of_order_is_decided_in_this_method": false}, "notes_on_the_results": {"notes": ["The optical frequencies at Γ are without the shift of the longitudinal modes, which takes none above the highest.", "The zone's boundary is listed only where a wave doubles the cell. The softest mode there has 52% of its kinetic energy on W, 21% on O, 16% on Ca and 11% on Sc.", "The forces are those of its calculated ferromagnetic order at 0 K.", "The remaining notes are on the crystal's structure and ground state.", "The lowest calculated mixture of competing phases rests on the fitted energy of W, with which that metal's compounds are usually off by 0.1 eV for each of its atoms, and seldom by over 0.3. Alloys and other metal-rich compounds of W are left out in r²SCAN+U, and one of them might lower the mixture.", "The magnetic order is undecided, since the lowest states are too close to rank with confidence.", "The gap depends on the order: in r²SCAN+U and on the same k-points, another state, with opposed spins and no net moment, has a gap that is 0.32 eV wider."]}, "run_times": {"this_property": ["r²SCAN+U single point, 145 runs (spin-polarised): from 23 s (20 atoms, 128 k-points) to 2.8 min (40 atoms, 64 k-points) on 16 vCPUs, summing to 3.7 h.", "PBEsol+U single point, 4 runs (20 atoms, spin-polarised): from 10 s (24 k-points, light settings) to 18 s (36 k-points) on 4 vCPUs (AMD EPYC), summing to 53 s.", "PBEsol+U single point (20 atoms, 160 k-points, spin-polarised): 16 s on 16 vCPUs (AMD EPYC).", "PBEsol+U search for the lowest filling of the orbitals, 2 runs (20 atoms, 12 k-points, spin-polarised, light settings): 13 s to 1.9 min each on 4 vCPUs (AMD EPYC).", "PBEsol+U relaxation (20 atoms, 36 k-points, spin-polarised, 7 steps): 15 s on 16 vCPUs (AMD EPYC).", "PBEsol+U single point with band energies, 4 runs (20 atoms, 160 k-points, spin-polarised): from 15 s (bands at 10 k-points) to 23 s (bands at 92 k-points) on 16 vCPUs (AMD EPYC), summing to 71 s.", "PBEsol+U DFPT permittivity and Born charges with their ground state (20 atoms, 75 k-points, further k-points of its own for the field's response, spin-polarised): 92 s on 16 vCPUs (AMD EPYC).", "phonopy, phonon spectrum and thermal properties from given force constants (20 atoms): 6 s on 4 vCPUs (AMD EPYC).", "phonopy, phonon density of states from given force constants (20 atoms): 3 s on 4 vCPUs (AMD EPYC).", "phonopy, phonon dispersion from given force constants (20 atoms): 2 s on 4 vCPUs (AMD EPYC).", "Together these used 61 vCPU-hours."]}}